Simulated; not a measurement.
{"formula": "AuInGeSe3", "space_group": "Cmcm", "property": "spin–orbit splittings at the band edges", "method": {"name": "r²SCAN with spin–orbit coupling", "program": "dft", "known_error": "In our tests on 11 semiconductors with no atom heavier than tellurium, r²SCAN's split-off energies were typically 5% under the measured ones (in Carrier and Wei, arXiv:cond-mat/0403409), while its gaps are usually too narrow, and its spin splittings have had only one test against measurement (Sakano et al., arXiv:1205.3005)."}, "notes": ["The bands, and so the gap, were made self-consistent with spin–orbit coupling, with no atom moved.", "The crystal has an inversion, which with time reversal keeps every level twofold, so no band's spins are split.", "Coordinates of k are in the reciprocal axes of the conventional cell."], "structure": {"cell": {"a": 3.937, "b": 13.901, "c": 10.596}, "sites": [["Au", "4c", 0, 0.3313, 0.25], ["In", "4a", 0, 0, 0], ["Ge", "4c", 0, 0.6867, 0.25], ["Se", "4c", 0, 0.0598, 0.25], ["Se", "8f", 0, 0.3641, 0.0218]], "relaxed_in": "r²SCAN", "starting_structure": "a calculated one from the Open Quantum Materials Database"}, "values": {"r²SCAN_gap_without_the_coupling_eV": 0.6, "r²SCAN_gap_with_the_coupling_eV": 0.57, "valence_top_at": "near k = (0, 0, 0.21)", "conduction_bottom_at": "Γ", "valence_spin_splitting_meV": 0, "valence_spin_splitting_coefficient_α_eV_Å": 0, "conduction_spin_splitting_meV": 0, "conduction_spin_splitting_coefficient_α_eV_Å": 0}, "ground_state": {"method": "r²SCAN", "program": "dft", "energy_above_hull_meV_per_atom": 101, "magnetic_order": "none"}, "notes_on_the_results": {"notes": ["Without the coupling, neither edge is a threefold level that lies clear of the other bands, so no split-off energy is given.", "The remaining notes are on the crystal's structure and ground state.", "At its size, the gap in r²SCAN is typically 20 to 40% too narrow, by our tests, and can be under half the real one."]}, "run_times": {"this_property": ["r²SCAN+SOC single point with band energies (12 atoms, 81 k-points, with a search for the band edges over many further k-points): 23 s on 16 vCPUs (AMD EPYC)."]}}